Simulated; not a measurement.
{"formula": "Hf5NiSb3", "space_group": "P6_3/mcm", "property": "optical response and colour of a metal", "method": {"name": "r²SCAN", "program": "dft", "known_error": "In our tests on 21 metals, its reflectance near 633 nm missed the measured one by 4 percentage points in the median, but by 19 to 28 in copper, TiN and AuAl₂, and in an earlier test by 38 in VN."}, "notes": ["The spectrum is that of independent particles, without local fields or spin–orbit coupling. The free electrons' damping isn't calculated, but taken as 0.1 eV. The transitions between bands are smeared by 0.1 eV, and their lifetimes, which would smooth peaks and dips, are left out.", "A reflectance is a flat surface's at normal incidence, and the colour is that of its mirror reflection in daylight. They and ε are means over polarisations. The film is free-standing and has that mean ε, and the sunlight is AM1.5G. The sphere is far smaller than the wavelength, and a value for a range is a mean over photon energy.", "The lowest plasmon is taken as the first energy at which ε₁ rises through zero with an ε₂ under 2, or under 5 if that zero is sharp. The strongest peak of energy loss can lie far higher. Over 8 eV ε₁ often grazes zero, so the plasmon can be many eV wide, and another zero could have counted. Its energy hasn't been tested against measurement."], "structure": {"cell": {"a": 8.536, "c": 5.692}, "sites": [["Hf", "4d", "1/3", "2/3", 0], ["Hf", "6g", 0.2552, 0, 0.25], ["Ni", "2b", 0, 0, 0], ["Sb", "6g", 0.6106, 0, 0.25]], "relaxed_in": "r²SCAN", "starting_structure": "a calculated one from the Materials Project"}, "values": {"unscreened_plasma_energy_of_free_electrons_eV": 3.27, "least_unscreened_plasma_energy_over_polarisations_eV": 2.33, "polarisation_of_plasmon_and_onset": "along c", "lowest_plasmon_eV": 18.87, "interband_onset_eV": null, "reflectance_percent": {"450 nm": 46, "550 nm": 52, "633 nm": 52, "650 nm": 51}, "permittivity_at_633_nm": {"ε1": 3.9, "ε2": 21}, "interband_ε2": {"0.5 eV": 58, "0.75 eV": 51, "1 eV": 34, "1.25 eV": 26, "1.5 eV": 23, "2 eV": 21, "3 eV": 14, "5 eV": 12}, "colour_CIELAB": {"L*": 77, "a*": -1, "b*": 5, "C*": 5}, "sunlight_absorbed_by_an_opaque_piece_percent": 45, "daylight_through_a_10_nm_film_percent": 23, "width_of_hyperbolic_range_eV": 0.0, "absorption_of_a_small_sphere_in_water_um2_per_um3": {"400 to 700 nm": 14, "700 to 1350 nm": 5.5}, "mean_interband_ε2_from_800_to_2500_nm": 37}, "ground_state": {"method": "r²SCAN", "program": "dft", "energy_above_hull_meV_per_atom": 11, "magnetic_order": "none"}, "notes_on_the_results": {"notes": ["The free electrons' plasma energy is 3.27 eV (2.3 across c and 4.6 along c). The plasmon is given for light polarised along c, where the crystal conducts best. That polarisation's ε₁ first rises through zero at 1.66 eV, but with an ε₂ of 21 that is too damped to count as a plasmon. The lowest zero that is sharp, or has little loss, is the plasmon at 18.87 eV.", "For light polarised along c, the ε₂ of the transitions between bands is already over 1 at 0.3 eV, the lowest energy that is looked at, so no onset is given. A clear window, in which it stays under 1 just above the plasmon, is looked for only where the plasmon lies under 5 eV.", "At 633 nm, depending on the polarisation, it reflects 51% across c and 54% along c, a contrast of 3 points.", "The absorption of a small sphere of it in water has no strong, clear peak between 0.5 and 5 eV, but rises to 41 μm² per μm³ by 5 eV. The sphere's plasmon needs ε₁ near −3.5 and a small ε₂.", "From 4.23 eV to 5.80 eV, ε₁ is negative for one polarisation and positive for another, and that is the widest of several such stretches. But to count as hyperbolic it has to be larger in size than ε₂ in both, and no such range is 0.05 eV wide. Within that stretch it comes nearest at 5.52 eV, where ε is 0.94 + 11i across c and −5.4 + 10i along c."]}, "run_times": {"this_property": ["r²SCAN single point with independent-particle optics (18 atoms, 200 k-points, 163 empty bands): 48 min on 16 vCPUs (AMD EPYC)."]}}